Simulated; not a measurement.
{"formula": "AgNbO3", "space_group": "Pbcm", "property": "the gap in a hybrid made for molecules, with unscreened exchange at long range", "method": {"name": "a long-range corrected hybrid, starting from the crystal as relaxed in r²SCAN", "program": "dft", "settings": {"hybrid": "LC-wPBE"}, "run_in": "LC-ωPBE", "as_run": ["The DFT code calculated the crystal as relaxed in r²SCAN, with no atom moved, in LC-ωPBE, which has no exact exchange at short range and 100% at long range, on PBE."], "in_general": "CAM-B3LYP (Yanai et al., 2004) and LC-ωPBE (Vydrov and Scuseria, 2006) lack a crystal's screening. Spin–orbit coupling and zero-point motion are left out. Allowing for those, in our tests CAM-B3LYP's gaps were 1 to 3 eV too wide in semiconductors and main-group oxides, and LC-ωPBE's 4 to 5, reaching 5 and 7 with partly filled d shells. CAM-B3LYP was within about 1 eV in alkali halides and alkaline-earth fluorides. The DFT code gives the levels and the moments. Our own scripts find the band edges, taking levels between the k-mesh's points from a like hybrid of shorter range."}, "notes": ["The DFT code calculated the crystal as relaxed in r²SCAN, with no atom moved, in LC-ωPBE, which has no exact exchange at short range and 100% at long range, on PBE."], "values": {"band_gap_by_LC-ωPBE_in_eV": 8.43}, "structure": {"cell": {"a": 5.575, "b": 5.639, "c": 15.579}, "sites": [["Ag", "4c", 0.2414, 0.25, 0], ["Ag", "4d", 0.2377, 0.2201, 0.25], ["Nb", "8e", 0.2565, 0.7182, 0.125], ["O", "4c", 0.8088, 0.25, 0], ["O", "4d", 0.3052, 0.7714, 0.25], ["O", "8e", 0.0415, 0.034, 0.6398], ["O", "8e", 0.461, 0.0413, 0.1102]], "relaxed_in": "r²SCAN", "starting_structure": "a measured one from the Crystallography Open Database"}, "notes_on_the_results": {"notes": ["Band gap (LC-ωPBE): 8.43 eV, indirect, from a point near k = (0.45, 0.15, 0) to a point near k = (0.5, 0.48, 0). The least direct gap is 8.48 eV, at a point near k = (0.5, 0.47, 0). r²SCAN's own gap is 2.09 eV, and its least direct gap is 2.13 eV. Here k is in the reciprocal axes of the conventional cell."]}, "run_times": {"this_calculation": ["LC-ωPBE single point (40 atoms, 18 k-points): 3.7 min on 16 vCPUs (Intel Xeon).", "The DFT code, double-range-separated hybrid single point with band energies (40 atoms, 18 k-points, bands at 11 k-points): 6.3 min on 16 vCPUs (AMD EPYC).", "Together these used 2.7 vCPU-hours."]}}